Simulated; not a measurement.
{"formula": "La4AmN5", "space_group": "I4", "property": "Bader charges", "method": {"name": "r²SCAN, with Bader's analysis of the density", "program": "our DFT code", "known_error": "In our tests on over 100 crystals, our DFT code's and VASP's mean charges of an element differed by 0.01 e in the median, and by about 0.3 e at most, in perchlorates, where our DFT code's match a calculation with all the electrons."}, "notes": ["A Bader charge is not an oxidation state: in a salt it's usually smaller, and in an alloy it also counts how the atoms share the space.", "Our own script averages the atoms' charges, and gives any maximum of the density on a bond between two like atoms of a non-metal or metalloid to those atoms.", "Electrons between the atoms, as in an electride, count as an atom's unless the density has a maximum there.", "The values leave out spin–orbit coupling.", "The remaining notes are on the crystal's structure and ground state.", "Nearly all the compounds of Am from which the hull is built are copies of like elements' compounds, so a missing competing phase is likelier than usual.", "A partly filled 5f shell has several states in r²SCAN, and a calculation can end in one that is up to 0.1 eV per atom above the lowest, with another gap and another ranking of the magnetic orders. In our tests, r²SCAN's volumes for metals with moments on americium ran from 4 to 15% too large. In our tests against measurement, r²SCAN bound trivalent americium too weakly, by about 0.8 eV for each Am atom, and tetravalent by 0.4. So it can make americium divalent where it really isn't.", "The ground state's moments on americium are the spins alone, without the orbital moments that spin–orbit coupling brings. In trivalent americium, the usual kind, the orbital moment cancels the spin, so americium may really have no moment.", "DFT can miss strong correlation in the 5f bands of americium, so the real states at the Fermi level may be quite different.", "r²SCAN can give a metal moments that are too large, or that the real one lacks, and can choose the wrong order."], "caution": "The crystal's structure or ground state is in some doubt; see the notes after the results.", "values": {"mean_charges_e": {"La": 1.79, "Am": 1.71, "N": -1.78}, "mean_basin_volumes_Å3": {"La": 20.0, "Am": 19.4, "N": 16.5}}, "structure": {"cell": {"a": 8.173, "c": 5.444}, "sites": [["La", "8c", 0.1008, 0.2982, 0], ["Am", "2a", 0, 0, 0.4966], ["N", "2a", 0, 0, 0.0747], ["N", "8c", 0.0956, 0.292, 0.5372]], "relaxed_in": "r²SCAN", "starting_structure": "a guess, made by putting other elements into another crystal's structure, with its cell estimated from like compounds, by learned potentials and a fit to DFT's volumes"}, "ground_state": {"method": "r²SCAN", "program": "our DFT code", "energy_above_hull_meV_per_atom": 35, "magnetic_order": "antiferromagnetic", "kind_of_order_is_decided_in_this_method": false}, "notes_on_the_results": {"notes": ["The remaining notes are on the crystal's structure and ground state.", "The magnetic order is undecided, since the lowest states are too close to rank with confidence.", "In its magnetic order, a distortion strains the crystal by up to 0.9% and shifts atoms by up to 0.05 Å, which is averaged out in the structure that is given.", "The ground state's bands, in r²SCAN, touch or overlap only slightly, and that functional can close a real gap.", "Spin–orbit coupling takes the ground state's density of states at the Fermi level from 0.09 to 0.20 per eV per atom."]}, "run_times": {"this_property": ["Our DFT code, r²SCAN single point with Bader charges (20 atoms, 288 k-points, spin-polarised): 2.0 min on 16 vCPUs (Intel Xeon)."]}}